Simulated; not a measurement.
{"formula": "CrVSe4", "space_group": "P2/m", "property": "magnetic ground state among collinear orders", "method": {"name": "r²SCAN+rVV10", "program": "dft", "known_error": "On metals of V to Ni other than oxides and halides in our tests, it told rightly whether a magnet has a net moment or is an antiferromagnet in 82 of 96, made strong magnets' net moments 14% too large on average, and gave moments to 13 of 22 that have no magnetic order. Its competing phases and elements may have used any of our builds. Put on one zero, their energies agreed within 0.13 meV per atom in nine of ten, but about one magnetic run in fifty ended in another state."}, "notes": ["The moments are spins alone, and a site's is that within a sphere whose radius is about 0.4 of its atom's shortest bond.", "A label such as Se2 counts that element's sites, in the structure's order.", "Plain r²SCAN's moments in the antiferromagnetic metals that we tested were about right where the measured ones are large, but 1 to 2 μB too high where those are about 2 μB or less. Plain r²SCAN also gives moments, small or large, to many metals that have no magnetic order."], "caution": "Some of these results are doubtful; see the notes after them.", "structure": {"cell": {"a": 5.874, "b": 3.364, "c": 6.626, "beta": 106.9}, "sites": [["Cr", "1a", 0, 0, 0], ["V", "1e", 0.5, 0.5, 0], ["Se", "2m", 0.2515, 0, 0.7567], ["Se", "2n", 0.2486, 0.5, 0.2435]], "relaxed_in": "r²SCAN+rVV10", "starting_structure": "a calculated one from the Alexandria database"}, "values": {"magnetic_order": "antiferromagnetic", "kind_of_order_is_decided_in_this_method": true, "net_moment_μB_per_formula_unit": 0.0, "site_moments_μB": {"Cr": [2.54, -2.54], "V": [0.89, -0.89], "Se2": [0.04, -0.04]}, "list_of_orders": [{"order": "parallel spins", "energy_meV_per_magnetic_atom": 0}, {"order": "the ground state's order (spins opposed in all of the Cr–Cr pairs at 3.43 Å, half of the Cr–V pairs at 3.44 Å, all of the Cr–Cr pairs at 5.96 Å, half of the Cr–V pairs at 6.52 Å and none of the Cr–Cr pairs at 6.52 Å)", "energy_meV_per_magnetic_atom": 0.7}, {"order": "spins opposed in all of the Cr–Cr pairs at 3.43 Å, half of the Cr–V pairs at 3.44 Å, none of the Cr–Cr pairs at 5.96 Å, half of the Cr–V pairs at 6.52 Å and none of the Cr–Cr pairs at 6.52 Å", "energy_meV_per_magnetic_atom": 0.9}, {"order": "Cr opposed to V (spins opposed in none of the Cr–Cr pairs at 3.43 Å, all of the Cr–V pairs at 3.44 Å, none of the Cr–Cr pairs at 5.96 Å, all of the Cr–V pairs at 6.52 Å and none of the Cr–Cr pairs at 6.52 Å)", "energy_meV_per_magnetic_atom": 22}]}, "ground_state": {"method": "r²SCAN+rVV10", "program": "dft", "energy_above_hull_meV_per_atom": 46}, "notes_on_the_results": {"notes": ["By their coarse meshes of k-points, the list's energies can be several meV off.", "Spins are opposed in all of the Cr–Cr pairs at 3.36 Å and in all of the V–V pairs at 3.36 Å. The spins form alternating (110) layers, 2.9 Å apart.", "This is the lowest state found from 16 collinear starts. The list's distances and energies, per Cr or V atom, are from rougher runs with fewer k-points, on the structure relaxed from parallel spins. With the two compared states relaxed and with the full k-points, this state lies 15.9 meV per Cr or V atom below parallel spins. The list leaves out further states, from +2.0 up.", "In its magnetic order, a distortion strains the crystal by up to 0.6%, which is averaged out in the structure that is given.", "The ground state's bands, in r²SCAN+rVV10, touch or overlap only slightly, and that functional can close a real gap."]}}